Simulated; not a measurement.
{"formula": "LaPdSiN", "space_group": "P4/nmm", "property": "electric field gradients and quadrupole couplings", "method": {"name": "r²SCAN", "program": "dft", "known_error": "In our tests on 74 crystals, 83 quadrupole couplings of various elements lay typically 10% from the measured ones, and within 25% four times in five, though small ones can be far off."}, "notes": ["The gradients are for atoms at rest. Vzz is the tensor's principal value of largest size. A coupling is the size of eQVzz/h, for the isotope's tabulated quadrupole moment Q (Stone, IAEA, INDC(NDS)-0833, 2021)."], "caution": "Some of these results are doubtful; see the notes after them.", "values": {"sites": {"La": {"Vzz_1e21_V_per_m2": -11.5, "asymmetry": 0.0, "isotope": "139La", "quadrupole_coupling_size_MHz": 57.2, "highest_NQR_line_MHz": 12.3}, "Pd": {"Vzz_1e21_V_per_m2": null}, "Si": {"Vzz_1e21_V_per_m2": -2.86, "asymmetry": 0.0}, "N": {"Vzz_1e21_V_per_m2": -1.43, "asymmetry": 0.0, "Vzz_axis": "along c (towards a neighbouring Si)", "isotope": "14N", "quadrupole_coupling_size_MHz": 0.707, "highest_NQR_line_MHz": 0.53}}}, "structure": {"origin_choice": 2, "cell": {"a": 3.962, "c": 8.529}, "sites": [["La", "2c", 0.25, 0.25, 0.3468], ["Pd", "2a", 0.75, 0.25, 0], ["Si", "2c", 0.25, 0.25, 0.8361], ["N", "2c", 0.25, 0.25, 0.6316]], "relaxed_in": "r²SCAN", "starting_structure": "a calculated one from the Alexandria database"}, "ground_state": {"method": "r²SCAN", "program": "dft", "energy_above_hull_meV_per_atom": 0, "magnetic_order": "none"}, "notes_on_the_results": {"notes": ["In 10²¹ V/m², Vzz comes out as −3.91 (asymmetry 0.00) at Pd. That isn't given as a value, since it's what is left of large parts that cancel, on which our codes have disagreed.", "By Löwdin's projections, N's p orbital along the axis of Vzz holds 1.41 electrons, and the two across it 1.42 each on average. These counts move charge from anions to cations, so they compare only between sites with like neighbours, and to about 0.03 electron. In our tests an imbalance of under 0.2 electron followed the gradient poorly.", "At La and Si, a coarser mesh of k-points may change the gradient by up to a quarter, or by 0.04 × 10²¹ V/m² where it is small."]}, "run_times": {"this_property": ["r²SCAN single point with electric field gradients (8 atoms, 2,904 k-points): 15 s on 16 vCPUs (AMD EPYC).", "r²SCAN single point with electric field gradients (8 atoms, 1,440 k-points): 19 s on 4 vCPUs (AMD EPYC).", "r²SCAN single point (8 atoms, 648 k-points): 17 s on 4 vCPUs (AMD EPYC).", "Together these used 6.4 vCPU-minutes."]}}